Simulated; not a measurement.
{"film": "amorphous In–Ga–Zn oxide (In:Ga:Zn = 1:1:4)", "defect": "an oxygen vacancy", "method": "Plane-wave PAW DFT in VASP 6.6.1, with the potentials In_d, Ga_d_GW, Zn, O and H, at 450 eV, in a periodic amorphous cell of about 72 metal atoms, made self-consistent at the one k-point (¼, ¼, ¼). Each run begins with a rough one in PBEsol, which in a charged cell gives a BRMIX warning, as it starts from neutral atoms. Every run is a single point at a structure that r²SCAN relaxed in our DFT code, in a cell that a learned potential had quenched. A defect's structure is a minimum from a search about one site. It needn't be the lowest there, nor its charge the stable one. The cell has one defect for about 100 O, and a uniform background cancels any charge. Its O are matched to the perfect film's by the least movement, which also names any vacant site, and a distance from the defect is from the nearest of that site and its H. The O K edge is the absorption of X-rays by one O's 1s electron, in the dipole approximation, as the mean of three polarisations. The cell is made self-consistent, without spin, with a whole 1s electron or half of one taken from that O and from the cell, in the meta-GGA r²SCAN or LAK. With that density held, the empty levels are found at four special k-points. A line's energy is its level, plus the cost in total energy of the whole hole in the same functional, plus one constant for each method, which puts crystalline ZnO's highest peak at 537.6 eV, the median of seven published spectra, which span 1.1 eV. Lines are Gaussians, 1 eV wide at half height, and there are no vibrations or excitations of a second electron. Everything is for 528 to 548 eV. The edge is where the cross-section first reaches 0.25 Mb, the mean energy is weighted by it, and a peak is a maximum that stands out by 3% of the highest. An initial-state shift is the depth of r²SCAN's 1s level with no hole, less the mean in the perfect cell. For that, the levels of the half of the atoms that lie furthest from the defect are aligned with the perfect cell's. The O is the hydroxyl's, or at a vacancy the one within 4 Å whose level the vacancy changes most, up or down. It's compared with the O at the same site of the perfect film. A film's spectrum would be the mean over all its O. In, Ga and Zn count as bonded to O within 2.65, 2.35 and 2.5 Å, and to H within 2.45, 2.2 and 2.25, and H to O within 1.3.", "film's_making": "The film is modelled by 6 cubic, periodic and stoichiometric cells of 156 atoms, with no surface and no hydrogen of their own. A learned potential cooled each from a melt, at 10 K/ps from 1,900 to 700 K, at no pressure. 2 more of this film's cells were dropped for beginning to crystallise. r²SCAN relaxed the cells to zero pressure, though a cube keeps a shear stress of about 1 GPa, and aged them: it put a vacancy (neutral, and +2) or a proton at each O, or a hydride beside each metal atom, relaxed, undid that and relaxed again, and kept any form that was over 0.04 eV lower with no O–O or metal–metal bond. A wider search can still find lower ones. A sputtered or ALD film isn't made so, and its structure may differ.", "known_errors": "At three sites in r²SCAN with a whole hole, a 3×3×3 mesh in place of the four k-points changed the cross-section by 1% on average, and moved the edge and peaks by at most 0.1 eV, though a faint peak can come or go. No larger cell was tried, and no second code has repeated a spectrum.", "lab_check": "Six measured peaks of crystalline β-Ga₂O₃, In₂O₃ and Mg(OH)₂ were compared with our nearest ones. On the scale that we had fixed beforehand, from the highest peaks of ZnO and MgO, r²SCAN's with a whole hole were 1.0 eV off on average, or 30% of the peaks' spacing, which misses our bar of 15%. That matched different peaks of MgO, so after seeing the spectra we set the scale here on ZnO alone. On it the miss is 0.5 eV (15%) with a whole hole in either functional, which is no fresh test. Half a hole does as well on the oxides, but gives no separate first peak in the hydroxide. The heights weren't checked, and we found no measured spectrum of a film like these or of a defect.", "series": "O K edges: oxygen vacancies in amorphous In–Ga–Zn oxide (In:Ga:Zn = 1:1:4)", "cell": {"name": "cell 5, site 79", "atoms_with_no_defect": "In12 Ga12 Zn48 O84", "side_Å": 12.55, "film's_density_g/cm³": 5.7}, "charge": "0", "metals_about_the_vacant_site_in_the_perfect_film": "Zn3", "atoms_within_4_Å_of_the_defect_or_described_below,_by_their_numbers_in_this_cell,_xyz_in_Å": "the vacant site: 0.00 0.00 0.00; Zn 42: 0.46 -1.34 -0.80; Zn 31: 1.25 1.07 -0.29; Zn 59: -2.03 0.31 0.04; O 153: 0.54 1.97 1.47; O 114: -0.25 -2.81 0.40; Zn 58: 0.87 0.52 2.78; Zn 32: -1.21 -1.99 1.89; O 135: -0.66 -1.14 -2.70; O 117: -2.73 -1.21 0.95; O 141: -2.51 0.94 -1.66; O 142: 2.48 -2.10 0.44; O 108: 3.21 0.70 0.19; Zn 70: -1.32 2.83 1.27; O 144: -0.09 -1.19 3.26; O 124: 1.71 2.56 -1.61; Ga 18: -1.48 0.46 -3.13; O 138: -2.89 1.59 1.40; O 133: 1.58 -2.45 -2.24; Ga 14: 3.38 -0.80 1.27; O 147: -1.58 3.49 -0.51; Zn 33: 1.38 -3.41 1.36; O 74: 2.73 -0.17 2.88; Zn 61: 0.00 3.69 -1.53", "about_this_form": ["In r²SCAN this form's highest filled level lies 0.3 to 0.7 eV under the conduction edge. "], "O": "atom 117", "is": "the most changed O within 4 Å", "neighbours_(and_how_many_O_each_metal_has)": "Ga at 1.82 Å (4 O), Zn at 1.90 Å (3 O), Zn at 1.95 Å (4 O)", "from_the_defect_Å": 3.13, "in_the_perfect_film": "Ga at 1.81 Å (4 O), Zn at 1.95 Å (4 O), Zn at 1.95 Å (4 O)", "moved_from_there_Å": 0.05, "initial-state_shift_in_r²SCAN_eV": -0.14, "of_which_the_change_from_the_perfect_film_eV": 0.3, "absorption_in_the_perfect_film": {"cross-section_in_Mb_at_every_0.5_eV_from_528_eV": {"r²SCAN, whole hole": "0.00 0.00 0.00 0.00 0.00 0.01 0.04 0.12 0.24 0.37 0.56 0.75 0.87 0.97 1.03 1.05 1.01 0.98 0.92 0.80 0.62 0.51 0.48 0.50 0.51 0.49 0.45 0.44 0.48 0.50 0.46 0.42 0.38 0.36 0.34 0.31 0.30 0.29 0.29 0.31 0.34", "r²SCAN, half a hole": "0.00 0.00 0.00 0.00 0.01 0.03 0.08 0.15 0.22 0.32 0.47 0.61 0.74 0.84 0.96 1.05 1.12 1.26 1.30 1.06 0.80 0.69 0.67 0.67 0.66 0.59 0.54 0.57 0.63 0.63 0.58 0.52 0.48 0.44 0.40 0.36 0.34 0.33 0.33 0.35 0.40", "LAK, whole hole": "0.00 0.00 0.00 0.00 0.00 0.02 0.05 0.13 0.24 0.38 0.58 0.75 0.87 0.96 1.01 1.02 0.98 0.95 0.90 0.76 0.59 0.49 0.46 0.49 0.50 0.48 0.44 0.42 0.46 0.48 0.45 0.41 0.37 0.35 0.33 0.30 0.29 0.28 0.29 0.30 0.33"}, "peaks_in_eV_(and_Mb)": {"r²SCAN, whole hole": "535.4 (1.06), 539.8 (0.51), 542.4 (0.50)", "r²SCAN, half a hole": "536.8 (1.32), 542.2 (0.64)", "LAK, whole hole": "535.3 (1.03), 539.8 (0.50), 542.4 (0.48)"}, "edge_eV": {"r²SCAN, whole hole": 532.05, "r²SCAN, half a hole": 532.19, "LAK, whole hole": 532.03}, "mean_energy_eV": {"r²SCAN, whole hole": 538.48, "r²SCAN, half a hole": 538.83, "LAK, whole hole": 538.43}}, "absorption_with_the_defect": {"cross-section_in_Mb_at_every_0.5_eV_from_528_eV": {"r²SCAN, whole hole": "0.00 0.00 0.00 0.00 0.00 0.01 0.05 0.16 0.38 0.51 0.61 0.75 0.76 0.76 0.75 0.79 0.89 0.95 0.93 0.81 0.66 0.56 0.52 0.55 0.58 0.55 0.51 0.49 0.52 0.56 0.52 0.43 0.38 0.38 0.38 0.35 0.33 0.31 0.31 0.32 0.34", "r²SCAN, half a hole": "0.00 0.00 0.00 0.00 0.01 0.03 0.10 0.27 0.40 0.45 0.55 0.63 0.70 0.76 0.78 0.81 0.93 1.13 1.17 0.97 0.79 0.70 0.70 0.73 0.71 0.66 0.60 0.62 0.70 0.70 0.61 0.52 0.48 0.47 0.44 0.41 0.38 0.36 0.36 0.37 0.41", "LAK, whole hole": "0.00 0.00 0.00 0.00 0.00 0.01 0.06 0.19 0.39 0.50 0.63 0.74 0.74 0.74 0.73 0.77 0.86 0.94 0.90 0.77 0.62 0.55 0.51 0.53 0.56 0.54 0.50 0.48 0.51 0.54 0.49 0.41 0.37 0.37 0.36 0.34 0.32 0.31 0.31 0.31 0.33"}, "peaks_in_eV_(and_Mb)": {"r²SCAN, whole hole": "536.6 (0.96), 539.9 (0.58), 542.5 (0.56)", "r²SCAN, half a hole": "536.8 (1.19), 539.5 (0.73), 542.3 (0.71)", "LAK, whole hole": "536.6 (0.94), 539.9 (0.56), 542.4 (0.54)"}, "edge_eV": {"r²SCAN, whole hole": 531.72, "r²SCAN, half a hole": 531.46, "LAK, whole hole": 531.66}, "mean_energy_eV": {"r²SCAN, whole hole": 538.68, "r²SCAN, half a hole": 538.94, "LAK, whole hole": 538.63}}, "change_from_the_perfect_film_eV": {"edge": {"r²SCAN, whole hole": -0.33, "r²SCAN, half a hole": -0.73, "LAK, whole hole": -0.37}, "mean energy": {"r²SCAN, whole hole": 0.2, "r²SCAN, half a hole": 0.11, "LAK, whole hole": 0.2}}, "run_times": ["r²SCAN ground state, with core levels and field gradients, in VASP, 2 runs (155 to 156 atoms): 602 to 891 s each on 16 vCPUs (AMD EPYC).", "r²SCAN single point with a core hole, and its absorption at that density, in VASP, 2 runs (155 to 156 atoms): 2,071 to 2,156 s each on 16 vCPUs (AMD EPYC).", "r²SCAN single point with half a core hole, and its absorption at that density, in VASP, 2 runs (155 to 156 atoms): 1,677 to 1,967 s each on 16 vCPUs (AMD EPYC, Intel Xeon).", "LAK single point with a core hole, and its absorption at that density, in VASP, 2 runs (155 to 156 atoms): 1,839 to 2,254 s each on 16 vCPUs (AMD EPYC, Intel Xeon).", "LAK ground state, with core levels and field gradients, in VASP, 2 runs (155 to 156 atoms): 699 to 857 s each on 16 vCPUs (AMD EPYC)."]}